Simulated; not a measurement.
{"formula": "Y2SnSe4", "space_group": "C2/m", "property": "Bader charges", "method": {"name": "r²SCAN+rVV10, with Bader's analysis of the density", "program": "our DFT code", "known_error": "In our tests on over 100 crystals, our DFT code's and VASP's mean charges of an element differed by 0.01 e in the median, and by about 0.3 e at most, in perchlorates, where our DFT code's match a calculation with all the electrons."}, "notes": ["A Bader charge is not an oxidation state: in a salt it's usually smaller, and in an alloy it also counts how the atoms share the space.", "Our own script averages the atoms' charges, and gives any maximum of the density on a bond between two like atoms of a non-metal or metalloid to those atoms.", "The values leave out spin–orbit coupling."], "caution": "The crystal's structure or ground state is in some doubt; see the notes after the results.", "values": {"mean_charges_e": {"Y": 1.95, "Sn": 1.01, "Se": -1.23}, "mean_basin_volumes_Å3": {"Y": 15.4, "Sn": 24.1, "Se": 37.2}}, "structure": {"cell": {"a": 15.382, "b": 4.127, "c": 7.139, "beta": 115.51}, "sites": [["Y", "4i", 0.2691, 0, 0.2793], ["Sn", "2a", 0, 0, 0], ["Se", "4i", 0.1291, 0, 0.4522], ["Se", "4i", 0.3577, 0, 0.0036]], "relaxed_in": "r²SCAN+rVV10", "starting_structure": "a calculated one from the Alexandria database"}, "ground_state": {"method": "r²SCAN+rVV10", "program": "our DFT code", "energy_above_hull_meV_per_atom": 70, "magnetic_order": "none"}, "notes_on_the_results": {"notes": ["The remaining notes are on the crystal's structure and ground state.", "At its size, the gap in r²SCAN+rVV10 is typically 20 to 40% too narrow, by our tests, and can be under half the real one."]}, "run_times": {"this_property": ["Our DFT code, r²SCAN+rVV10 single point with Bader charges (7 atoms, 192 k-points): 32 s on 4 vCPUs (AMD EPYC)."]}}